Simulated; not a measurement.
{"film": "amorphous In–Zn oxide (In:Zn = 5:1)", "defect": "one added H", "series": "Added H atoms in amorphous In–Zn oxide (In:Zn = 5:1), from site to site", "method": "Plane-wave PAW DFT in our DFT code, at the one k-point (¼, ¼, ¼) and at the film's own fixed lattice. r²SCAN found the structures, with the middle of a smooth cutoff at 330 eV in the searches and then at 540 eV. HSE06, DD-PBE0 and HISS are single points at those structures, at 510 eV. DD-PBE0 has 1/ε∞ = 0.244 of exact exchange, by the film's calculated ε∞, and HISS is a double range-separated hybrid. An even number of electrons was relaxed without spin, and then tested for a lower magnetic state in r²SCAN, but in the hybrids only at saddles with a narrow gap. \"HSE06, relaxed\" is no single point, but has each structure converged again in HSE06. At each charge DFT relaxed starting structures about the site, and for a full shell that stayed there a learned potential proposed more. The lowest form at the site was taken, which needn't be the lowest in the cell. Where hops were searched, it then settled, step by step, into any lower minimum that it reaches with its electrons kept, either over less than 0.2 eV or, if that minimum is no hop away, by a way no higher than its lowest hop. Values are for the settled form unless they say otherwise. H was searched throughout one sphere, of radius 3.5 Å about an O, so its forms lie at different places. At +1 it's a hydroxyl. At −1 it was searched as H⁻ on metal, and separately as a hydroxyl beside two electrons that metals trap within 4.2 Å of the H, and a level takes the lower of those in each method unless it says otherwise. That second search mostly began by drawing two metals together as the O between them made way. It had no learned potential, hops or settling, so how fast its form arises is unknown, and charge 0 wasn't started from it. A formation energy has the Fermi level at the conduction edge, counts O from ½O₂ and H from ½H₂ at rest, and has Kumagai and Oba's correction for a charge's images. A level (q/q′) is the Fermi level at which those charges tie. Levels are counted from the same method's conduction edge in the perfect cell, with its atoms at rest, so a negative one is in the gap and a positive one in the band. That edge is at Γ, from a 2×2×2 mesh. Electrons that spread over more than a quarter of the atoms are the band's, and give no value. Atoms' shares and charges, lengths and harmonic wavenumbers are r²SCAN's. A free energy adds the ideal gas and three modes for each atom that comes or goes, and no other change in the film's vibrations or edges. To see whether the glass itself had relaxed, each full shell's form was undone, with any missing O put back in the best of up to 25 holes. A form one hop away wasn't, and may include such a gain. It's the end of one of the lowest few hops, and others may end lower. In, Ga and Zn count as bonded to O within 2.65, 2.35 and 2.5 Å, and to H within 2.45, 2.2 and 2.25. A bond to O is broken or made if it passes that by 0.15 Å on both sides. Coordinates are in Å from the O, the vacant site, the H or the middle of two H.", "film's_making": "The film is modelled by 7 cubic, periodic and stoichiometric cells of 174 atoms, with no surface and no hydrogen of their own. A learned potential cooled each from a melt, at 30 K/ps from 1,900 to 700 K, at no pressure. Most compositions were cooled more slowly, but those like this one then tend to crystallise. 1 more of this film's cells was dropped for beginning to crystallise. r²SCAN relaxed the cells to zero pressure, though a cube keeps a shear stress of about 1 GPa, and aged them: it put a vacancy (neutral, and +2) or a proton at each O, or a hydride beside each metal atom, relaxed, undid that and relaxed again, and kept any form that was over 0.04 eV lower with no O–O or metal–metal bond. A wider search can still find lower ones. A sputtered or ALD film isn't made so, and its structure may differ.", "known_errors": "At 34 sites r²SCAN's search was repeated with twice the effort and another seed. Of their 60 forms, 49 kept their energy within 0.05 eV. Seven came out lower, by up to 0.4 eV (about 30% of r²SCAN's gap), and four higher, by up to 0.75. Forms in five compositions were relaxed again in cells eight times as large, in r²SCAN at the lower cutoff and with no new search. Some bare vacancies then gave their electrons to the band, and fell by 0.4 to 1.5 eV (30% of r²SCAN's gap or more), so the small cell can hold forms that a film wouldn't. They were all three neutral ones whose filled level lay within 0.3 eV of the conduction edge, three of 13 from there to 0.7, and seven of nine at +1 within 0.6, but none of 13 deeper forms. With electrons kept at the defect, 39 levels moved by 0.05 eV (root mean square; 4% of that gap), and 81 formation energies by 0.06, but 20 others, in which more than five atoms move over 0.5 Å, by 0.18 (15%). At the same structures, 16 r²SCAN levels differed in VASP by 0.04 eV, and 40 formation energies by 0.07 (root mean squares; 3 and 5% of the gap). From each method's conduction edge, 29 levels lay on average 0.57 eV higher in r²SCAN than in the RPA with G₀W₀'s edge, and 0.40 higher in HSE06 (19 and 14% of G₀W₀'s gap). DD-PBE0's and HISS's differed from the RPA's by 2 and 5% of it (root mean squares), though their gaps are 17% wider. Those tests were made before the hydroxyl was searched at −1. With about twice the starts its energy stayed within 0.05 eV at 17 of 24 sites, fell at six, by up to 0.3 eV (about 25% of r²SCAN's gap), and rose at one, by 0.4. A site then also starts from the whole cell's other minima, which lowered about one in eight, by a median of 0.3 eV and up to 1.2. Others may be missed by as much. In cells eight times as large, 20 forms with two electrons trapped beside one H were relaxed again too. Five of the nine whose filled level lay over r²SCAN's conduction edge or within 0.3 eV of it gave them to the band, but none of 11 deeper ones. With their electrons kept, their levels moved by 0.05 eV (root mean square; 3% of r²SCAN's gap). With the hydroxyl, 13 r²SCAN levels differed in VASP by 0.02 eV (2% of the gap), and 11 lay on average 0.57 eV over the RPA's, HSE06's 0.36 over, DD-PBE0's 0.04 under and HISS's 0.06 over (19, 12, 1 and 2% of G₀W₀'s gap). The correction for images puts its whole charge at the H, which by a model of two point charges lowers its level by about 0.02 eV.", "lab_check": "We found no measured thermodynamic level or formation energy of this defect in an amorphous film, so those and their trends with composition are unchecked. r²SCAN and HSE06 make H a shallow donor in crystalline ZnO, In₂O₃ and β-Ga₂O₃, as H or muonium is observed to be, while DD-PBE0 and HISS put its (+1/−1) level 0.3 eV under β-Ga₂O₃'s conduction edge. In dense amorphous InGaZnO₄ each method makes the lowest H⁺ stabler than the lowest H⁻ up to the conduction edge, in all eight cells, and in HSE06 no neutral atom was stable at any of 58 sites, as measured carriers and muons imply. A hydroxyl beside two trapped electrons, which was searched after that check, is stabler than the cell's lowest H⁺ at the edge in one of them in DD-PBE0 and HISS, and in none in r²SCAN or HSE06. With no bar set, H⁻'s filled level there (at the 50 or so sites where it stood out from the valence band) was on average 27% shallower in HSE06 than a measured state that grows with H but may be OH's, and 3 to 6% deeper in HISS and DD-PBE0. Five of hydrogen's harmonic wavenumbers in crystalline ZnO and In₂O₃ were 5.3% from measured ones in r²SCAN (root mean square, with the stretches' anharmonicity taken out), which just misses our bar of 5%. HSE06's gap of amorphous InGaZnO₄ is 21% under measured ones, and DD-PBE0's and HISS's are 8 to 9% over.", "cell": {"atoms": "In60 Zn12 O102", "side_Å": 13.24, "film's_density_g/cm³": 6.63}, "site": "cell 6, site 100, an O that was chosen at random, apart from its cell's others", "cell's_gap_eV": {"r²SCAN": 1.03, "HSE06": 2.03, "DD-PBE0": 2.66, "HISS": 2.93, "HSE06, relaxed": 2.12}, "calculated_static_permittivity_in_the_correction": 15.4, "charges": [{"charge": "+1", "starting_structures": "56, of which 12 went to another place or bonding", "hydrogen_is": "a hydroxyl", "hydrogen": [{"nearest_O_Å": 1.009, "next_O_Å": 1.62, "between_those_O_Å": 2.62, "nearest_O's_metals": "Zn at 1.96 Å (4 O), In at 2.21 Å (6 O), In at 2.39 Å (6 O)", "Bader_charge_e": 0.62}], "from_the_chosen_site_Å": 1.05, "film's_change": {"furthest_move": "O by 0.51 Å", "move_over_0.5_Å": "1 O", "bonds_broken": "1 In–O", "bonds_made": "1 In–O"}, "atoms_within_3.5_Å_xyz": "H 0.00 0.00 0.00; O -0.10 0.78 -0.64; O -0.04 -1.37 0.87; Zn -0.18 -0.08 -2.39; In 2.05 -1.53 0.67; In -2.47 1.03 -0.55; O -2.15 0.67 1.60; In 1.67 2.11 -0.72; O 2.65 0.50 0.74; Zn -0.84 2.18 1.55; In -1.37 -2.61 -0.40; In -1.09 -0.77 2.73; O -0.21 -2.03 -2.26; O -2.76 -1.05 -0.83; O 2.50 -0.94 -1.56; O 0.96 2.73 1.22; O -1.95 0.87 -2.67", "H's_wavenumbers_cm⁻¹": [2838, 1157, 1126], "formation_energy_eV": {"r²SCAN": -1.77, "HSE06": -1.65, "DD-PBE0": -1.38, "HISS": -1.34, "HSE06, relaxed": -1.63}, "of_which_the_images'_correction_in_r²SCAN_eV": 0.07, "to_add_for_a_free_energy_eV": {"for its H, against 0.05 bar of H₂": {"100 °C": 0.44, "250 °C": 0.56}}}, {"charge": "0", "searched_without": "any start from the hydroxyl beside trapped electrons, which with one electron may be a form too, and the lowest", "starting_structures": "2, of which 2 gave electrons to the conduction band", "no_form": "r²SCAN found none here, and the hybrids weren't tried."}, {"charge": "−1", "searched_as": "H⁻ on metal", "starting_structures": "45, of which 5 went to another place or bonding and 17 gave electrons to the conduction band", "hydrogen_is": "H on metal", "hydrogen": [{"nearest_O_Å": 2.465, "its_metals": "In at 1.78 Å (5 O), In at 2.27 Å (5 O)", "Bader_charge_e": -0.43}], "from_the_chosen_site_Å": 3.46, "film's_change": {"furthest_move": "O by 1.06 Å", "move_over_0.5_Å": "1 O and 1 Zn", "bonds_broken": "1 In–O and 1 Zn–O", "bonds_made": "1 Zn–O"}, "atoms_within_3.5_Å_xyz": "H 0.00 0.00 0.00; In -0.57 -0.85 -1.46; In 1.82 1.24 -0.54; O 1.90 0.64 1.44; In -0.29 1.52 1.98; O 0.15 2.51 0.09; O -2.16 1.03 0.92; O -0.30 -2.61 -0.06; O 1.37 -0.11 -2.26; O -1.23 1.08 -2.28; O -0.53 -0.30 2.91; In -1.90 2.36 -0.75; In -0.62 -2.23 2.10; O -2.73 -1.65 -1.26; O 1.57 -2.35 2.03", "H's_wavenumbers_cm⁻¹": [1641, 761, 670], "highest_filled_Kohn–Sham_level_with_over_8%_on_H,_where_near_or_over_the_valence_edge_eV": {"r²SCAN": -0.7, "HSE06": -1.51, "DD-PBE0": -2.13, "HISS": -2.29, "HSE06, relaxed": -1.61}, "formation_energy_eV": {"r²SCAN": 2.09, "HSE06": 1.83, "DD-PBE0": 1.55, "HISS": 1.31, "HSE06, relaxed": 1.78}, "of_which_the_images'_correction_in_r²SCAN_eV": 0.09, "to_add_for_a_free_energy_eV": {"for its H, against 0.05 bar of H₂": {"100 °C": 0.31}}}, {"charge": "−1", "searched_as": "a hydroxyl beside two trapped electrons", "starting_structures": "98, of which 82 gave electrons to the conduction band, 2 trapped their charge elsewhere in the film and 1 went to another place or bonding. The structure given was relaxed from a minimum of another search in this cell", "hydrogen_is": "a hydroxyl", "hydrogen": [{"nearest_O_Å": 1.039, "next_O_Å": 1.41, "between_those_O_Å": 2.44, "nearest_O's_metals": "Zn at 1.97 Å (4 O), In at 2.06 Å (6 O), Zn at 2.15 Å (5 O)", "Bader_charge_e": 0.63}], "trapped_electrons": {"of_the_highest_filled_level": "In with 3 O has 19% (and gains 0.61 e), In with 4 O has 14% (and gains 0.46 e)", "closest_of_those_metals": "In–In at 2.87 Å, against 3.60 in the perfect film"}, "from_the_chosen_site_Å": 3.44, "film's_change": {"furthest_move": "O by 2.30 Å", "move_over_0.5_Å": "4 O and 1 In", "bonds_broken": "5 In–O", "bonds_made": "2 In–O and 1 Zn–O"}, "atoms_within_3.5_Å_xyz": "H 0.00 0.00 0.00; O -0.59 0.18 -0.84; O 0.88 -0.21 1.07; Zn -1.17 -1.68 -1.13; In 2.21 1.24 0.44; O -0.02 -2.57 0.11; In 0.47 1.23 -2.26; In -0.52 0.25 2.58; In 2.00 -2.08 0.44; Zn -2.55 1.03 -1.00; O 0.70 2.87 -0.67; O 2.52 1.16 -1.59; O -3.00 -0.91 -1.00; O -2.60 2.06 0.61; O 2.43 -1.90 -1.63", "H's_wavenumbers_cm⁻¹": [2265, 1309, 1149], "trapped_electrons'_Kohn–Sham_level_eV": {"r²SCAN": 0.01, "HSE06": -0.46, "DD-PBE0": -1.05, "HISS": -0.92, "HSE06, relaxed": -0.56}, "formation_energy_eV": {"r²SCAN": 1.81, "HSE06": 1.51, "DD-PBE0": 1.24, "HISS": 1.2, "HSE06, relaxed": 1.46}, "of_which_the_images'_correction_in_r²SCAN_eV": 0.08, "to_add_for_a_free_energy_eV": {"for its H, against 0.05 bar of H₂": {"100 °C": 0.41}}, "relaxed_at_+1,_in_r²SCAN_at_the_lower_cutoff": {"over_the_form_given_at_+1_eV": 0.79, "film's_furthest_atom_from_its_first_place_Å": 0.37}}], "level_(+1/−1)_from_the_conduction_edge_eV": {"r²SCAN": 1.79, "HSE06": 1.58, "DD-PBE0": 1.31, "HISS": 1.27, "HSE06, relaxed": 1.55}, "that_level_with_each_form_at_−1_eV": {"searched as H⁻ on metal": {"r²SCAN": 1.93, "HSE06": 1.74, "DD-PBE0": 1.46, "HISS": 1.33, "HSE06, relaxed": 1.71}, "searched as a hydroxyl beside two trapped electrons": {"r²SCAN": 1.79, "HSE06": 1.58, "DD-PBE0": 1.31, "HISS": 1.27, "HSE06, relaxed": 1.55}}, "stable_charge_at_the_conduction_edge,_before_any_hop": {"r²SCAN": "+1", "HSE06": "+1", "DD-PBE0": "+1", "HISS": "+1", "HSE06, relaxed": "+1"}, "those_methods_agree_on_it": true, "repeats": [{"method": "Exact exchange with RPA correlation in our DFT code, on r²SCAN's orbitals, with a screening cutoff of 200 eV and at the same k-point and structures. The program warns of so coarse a mesh, but in one InGaZnO₄ cell a 2×2×2 one moved a level and two barriers by under 0.01 eV (about 1% of a barrier). The gap and the edge are G₀W₀'s, on r²SCAN, with a 2×2×2 mesh and a screening cutoff of 100 eV, and the images' correction is r²SCAN's.", "cell's_gap_eV": 2.18, "level_(+1/−1)_with_the_first_form_at_−1,_from_the_conduction_edge_eV": 1.35}], "notes": ["In the first form at −1, the film doesn't go back once the defect is undone, but in r²SCAN stays 0.43 eV over where it began.", "In the second form at −1, in r²SCAN, the highest filled level lies over the conduction edge or within 0.3 eV of it, so in a larger cell the band may take its electrons.", "In the second form at −1, the film doesn't go back once the defect is undone, but in r²SCAN stays 1.96 eV over where it began."], "note_on_the_runs": "A run of rough relaxations has up to four, with the time of all and the steps of the longest.", "run_times": ["rough r²SCAN relaxations of a search, in our DFT code, 30 runs (174 to 175 atoms): 41 to 479 s each on 8 vCPUs (AMD EPYC, Intel Xeon).", "relaxations with a learned potential, and not DFT, 2 runs (175 atoms): 6 to 7 s each on one shared H100.", "rough r²SCAN relaxations of a search, in our DFT code, 31 runs (174 to 175 atoms): 123 to 1,722 s each on 4 vCPUs (AMD EPYC, AMD EPYC 9755, Intel Xeon).", "r²SCAN relaxation and single point, in our DFT code, 6 runs (174 to 175 atoms): 300 to 1,034 s each on 8 vCPUs (AMD EPYC 9755, Intel Xeon).", "single points in HSE06, DD-PBE0, HISS, with the search for lower states, in our DFT code, 4 runs (174 to 175 atoms): 42 to 74 s each on one H100.", "HSE06 relaxation and single point, in our DFT code, 4 runs (174 to 175 atoms): 23 to 27 s each on one H100.", "r²SCAN force constants by finite differences, in our DFT code, 3 runs (175 atoms): 213 to 852 s each on 8 vCPUs (AMD EPYC, AMD EPYC 9755).", "the molecule H₂ in each method, in our DFT code (2 atoms): 63 s on one H200.", "single point with r²SCAN, then GW, in our DFT code (174 atoms): 53 s on one H100.", "single point with r²SCAN, then the RPA, in our DFT code, 2 runs (175 atoms): 333 to 337 s each on one H100.", "single points in r²SCAN, HSE06, DD-PBE0, HISS, with the search for lower states, in our DFT code (174 atoms): 137 s on one H100.", "single points in HSE06, with the search for lower states, in our DFT code (174 atoms): 40 s on one H100."]}